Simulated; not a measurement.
{"series": "CH2CCCHCHCH*, on the clean faces of conductors", "what_changes": "the face", "about": "These values are gathered from the members' own records, and the series may have further members that aren't given here. A pair of members is compared in the methods that have both. The methods disagree on it if two put it in opposite orders, each by more than any stated margin, and it's otherwise too close to tell if one is within that margin. Signs are counted likewise. A percentage is null where the mean size is within the margin. Agreement between methods doesn't show that they're right.", "quantities": [{"quantity": "the energy of 6 CH4(g) → CH2CCCHCHCH* + 9.5 H2(g), in eV", "methods_and_checks": ["Plane-wave PAW DFT. rev-vdW-DF2 made the structures and vibrations, from starts that learned potentials proposed, and r²SCAN+rVV10, optB88-vdW and RPBE are single points on those structures. optB88-vdW is close kin to rev-vdW-DF2, so their agreement shows little, and RPBE has no dispersion, so it binds large fragments too weakly. A star marks what is adsorbed. Each fragment is alone in its cell on a clean face, where a film that grows is crowded and rough. Energies are electronic, with no zero-point energy unless they say so. Against 9 binding energies of H, O and small molecules on Ru, Rh and Ir, derived from measurements, the mean absolute error was 0.33 eV (29% of the mean size) in rev-vdW-DF2, 0.49 (43%) in r²SCAN+rVV10, 0.33 (29%) in optB88-vdW and 0.29 (25%) in RPBE. In rev-vdW-DF2, all of them were too strong. RPBE's error is mostly that of NH₃ and two alkanes, which it binds too weakly or not at all. In rev-vdW-DF2, 7 differences between them of over 0.2 eV (0.61 on average) were 25% off, and 100% had the right sign. So rev-vdW-DF2 missed our pass mark (0.2 eV and 25%, with differences under 50% off and 85% right in sign). Trends between faces are barely tested. No measured case had a halogen, a precursor or a large ligand, or was on Mo or a compound."], "members": [{"member": "IrAl(110)", "rev-vdW-DF2": 6.5, "r²SCAN+rVV10": 7.09, "optB88-vdW": 6.65, "RPBE": 8.4}, {"member": "Rh(211)", "rev-vdW-DF2": 5.11, "r²SCAN+rVV10": 5.59, "optB88-vdW": 5.32, "RPBE": 7.62}], "agreement": {"margin": 0.05, "all methods but RPBE": {"on_each_member's_sign": {"agree": 2, "disagree": 0}, "on_each_pair's_order": {"agree": 1, "disagree": 0}}, "all methods": {"on_each_member's_sign": {"agree": 2, "disagree": 0}, "on_each_pair's_order": {"agree": 1, "disagree": 0}}, "r²SCAN+rVV10 against rev-vdW-DF2": {"on_each_member's_sign": {"agree": 2, "disagree": 0}, "on_each_pair's_order": {"agree": 1, "disagree": 0}, "mean_difference": 0.535, "mean_absolute_difference_as_percent_of_the_mean_size": 9.2, "mean_absolute_difference_in_changes_between_members_as_percent_of_their_mean_size": 7.9}, "optB88-vdW against rev-vdW-DF2": {"on_each_member's_sign": {"agree": 2, "disagree": 0}, "on_each_pair's_order": {"agree": 1, "disagree": 0}, "mean_difference": 0.18, "mean_absolute_difference_as_percent_of_the_mean_size": 3.1, "mean_absolute_difference_in_changes_between_members_as_percent_of_their_mean_size": 4.3}, "RPBE against rev-vdW-DF2": {"on_each_member's_sign": {"agree": 2, "disagree": 0}, "on_each_pair's_order": {"agree": 1, "disagree": 0}, "mean_difference": 2.21, "mean_absolute_difference_as_percent_of_the_mean_size": 38.0, "mean_absolute_difference_in_changes_between_members_as_percent_of_their_mean_size": 43.9}}}]}